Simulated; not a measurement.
{"step": "CH3CHNCH3* → CH3CNCH3* + H*", "face": "NiSi(111)", "about": "Part of a network of reactions for the thermal atomic layer deposition of NiSi on itself. The slab was cut from the crystal at rev-vdW-DF2's lattice (a = 5.156, b = 3.364, c = 5.600 Å), and is 8.2 Å thick, with its lowest 57% of atoms held and Ni and Si outermost. In rev-vdW-DF2 it had the lowest surface energy, by only 1 to 3%, of 39 endings of 9 low-index faces that aren't polar, each in its smallest cell, at chemical potentials midway between those of the film's equilibria with its two neighbouring solids. In rev-vdW-DF2's tests of this slab with Cl, CO and an adatom, a finer k-mesh than the energies' moved an energy of adsorption by up to 0.01 eV (0.8%), a wider cell (where the site was the same) by 0.009 eV (0.7%), and more held layers by 0.03 eV (2.3%), where the percentages are of those energies' mean size.", "method": "Plane-wave PAW DFT in our DFT code. rev-vdW-DF2 made the structures and vibrations, from starts that learned potentials proposed, and r²SCAN+rVV10, optB88-vdW and RPBE are single points on those structures. optB88-vdW is close kin to rev-vdW-DF2, so their agreement shows little, and RPBE has no dispersion, so it binds large fragments too weakly. A star marks what is adsorbed. Each fragment is alone in its cell on a clean face, where a film that grows is crowded and rough. Energies are electronic, with no zero-point energy unless they say so. The slab is Ni42Si48, with its lowest 51 atoms held, in a cell of 1.16 nm² by 25 Å, with a dipole correction. Its k-mesh is 2×2 shifted for structures and 3×3 shifted for energies, which are extrapolated from a Gaussian smearing of 0.2 eV. Each energy had a search for lower electronic states. rev-vdW-DF2's also tested for a magnet, and the other methods have spin only where it found one. Wavenumbers are with the slab held still, so by the reduced mass the stretch of a bond to one of its atoms is too low, by up to about half where that atom is much the lighter. Reactants and products are each at their lowest found, and apart, from runs that aren't among those timed here. Free molecules and solids were relaxed in rev-vdW-DF2 too, in cells and meshes of their own, and each method has one cutoff for them and the slab. Atoms count as bonded within 1.22 times the sum of their covalent radii plus 0.1 Å, and hollows of different stacking aren't told apart.", "search": "The learned potential PET-MAD began 18 scans and 40 guesses with the bonds half made, and refined the lowest, which it also tried at 24 other places. Another learned potential climbed from 32 copies of the lowest tops. DFT tried 3 of the lowest paths, and a lower one may exist. Moves between sites and conformers are taken to be faster than the step. One calculator jumped between all these structures, which is the likely cause of any warning on its trajectory's energy.", "known_errors": ["Against 15 barriers of small molecules on Ru, Rh, Ir and NiAl, derived from measurements (three are those of functionals that match molecular beams, one of them RPBE), the mean absolute error was 0.41 eV (46% of the mean size) in rev-vdW-DF2, 0.50 (55%) in r²SCAN+rVV10, 0.35 (39%) in optB88-vdW and 0.16 (18%) in RPBE. On average rev-vdW-DF2 put the 7 from the gas 0.56 eV (77%) too low, the 5 splittings on the surface 0.29 eV (31%) too low and the 3 recombinations 0.28 eV (22%) too high. In rev-vdW-DF2, 29 differences between them of over 0.2 eV (0.87 on average) were 58% off, and 86% had the right sign. So rev-vdW-DF2 missed our pass mark (0.2 eV and 25%, with differences under 50% off and 85% right in sign). RPBE met it. Trends between faces are barely tested. No measured case had a halogen, a precursor or a large ligand, or was on Mo or a silicide.", "A random 162 steps were searched again on PET-MAD alone, about three times as hard and from another seed. In rev-vdW-DF2 its top was over 0.1 eV lower (about 14% of a typical barrier) in 24, and that much higher in 11. Only 10 of the lower ones were converged saddles that lead to the products, and those were at most 0.5 eV lower.", "As a test of the program alone, VASP made r²SCAN+rVV10 single points on the same structures for 1099 steps of smaller fragments without spin. Its barriers differed from our DFT code's by a mean 0.004 eV (0.6% of their mean size), and by at most 0.03."], "outcome": "The top is a saddle that was converged on DFT's forces, with a negative curvature along its mode. DFT relaxations from its two sides gave the structures before and after it. Those could stop at 0.05 eV/Å, so either may be a shelf and no true minimum.", "top_above_the_reactants_eV": {"rev-vdW-DF2": 0.67, "r²SCAN+rVV10": 0.66, "optB88-vdW": 0.69, "RPBE": 0.57, "range": "0.12 eV, 19% of their mean size (0.03 eV without RPBE)"}, "top_above_the_free_molecule_eV": {"rev-vdW-DF2": -1.56, "r²SCAN+rVV10": -1.86, "optB88-vdW": -1.54, "RPBE": -0.49, "range": "1.37 eV, 101% of their mean size (0.32 eV without RPBE)", "signs": "agree"}, "reaction_energy_eV": {"rev-vdW-DF2": -0.02, "r²SCAN+rVV10": -0.07, "optB88-vdW": -0.06, "RPBE": -0.21, "range": "0.19 eV, of values near zero (0.05 eV without RPBE)", "signs": "too near zero to tell"}, "rates": {"about": "By transition-state theory, at kT/h over the highest in free energy of the top and the two sides, with no tunnelling, diffusion or count of equivalent paths. Where two fragments meet, a constant is per site, and is to be multiplied by both coverages. The adsorbate's atoms vibrate harmonically on a rigid slab, with imaginary modes and those under 50 cm⁻¹ raised to that, which understates the entropy of what is loosely bound.", "°C": [200, 300, 400], "forward": {"rev-vdW-DF2_zero_point_change_to_the_top_eV": -0.16, "rev-vdW-DF2_prefactor_over_the_top_at_300_°C_per_s": "1.5e+13", "log10_rate_constant_per_s": {"rev-vdW-DF2": [7.7, 8.7, 9.4], "r²SCAN+rVV10": [7.8, 8.8, 9.5], "optB88-vdW": [7.5, 8.5, 9.3], "RPBE": [8.7, 9.6, 10.2], "range": [1.2, 1.1, 0.9], "range_without_RPBE": [0.3, 0.3, 0.2]}}, "backward": {"rev-vdW-DF2_zero_point_change_to_the_top_eV": -0.04, "rev-vdW-DF2_prefactor_over_the_top_at_300_°C_per_s": "2.2e+12", "log10_rate_constant_per_s": {"rev-vdW-DF2": [5.5, 6.7, 7.5], "r²SCAN+rVV10": [5.0, 6.3, 7.2], "optB88-vdW": [4.9, 6.2, 7.1], "RPBE": [4.5, 5.8, 6.8], "range": [1.0, 0.9, 0.7], "range_without_RPBE": [0.6, 0.5, 0.4]}}, "from_the_gas": {"about": "Of an ideal gas that is trapped at every collision, and then either leaves or takes this step, on 15 sites a nm².", "collisions_per_site_and_s_at_10_Pa": [11000.0, 9700.0, 9000.0], "log10_chance_per_collision": {"rev-vdW-DF2": [0.0, 0.0, 0.0], "r²SCAN+rVV10": [0.0, 0.0, 0.0], "optB88-vdW": [0.0, 0.0, 0.0], "RPBE": [-0.1, -0.5, -1.1], "range": [0.1, 0.5, 1.1], "range_without_RPBE": [0.0, 0.0, 0.0]}}}, "in_rev-vdW-DF2": {"apart": {"CH3CHNCH3*": "C to 1 Si; N to 2 Si", "CH3CNCH3*": "C to 1 Si; N to 1 Si", "H*": "H to 1 Si"}, "along_the_path": {"before": {"eV_against_the_top_on_the_structures_mesh": -0.38, "parting_C5–H6_Å": 1.11, "bonded": "C to 1 Si; N to 1 Si"}, "top": {"eV_against_the_top_on_the_structures_mesh": 0.0, "parting_C5–H6_Å": 1.49, "bonded": "C to 1 Si; H to 1 Si; N to 1 Si"}, "after": {"eV_against_the_top_on_the_structures_mesh": -0.28, "parting_C5–H6_Å": 2.47, "bonded": "C to 1 Si; H to 1 Si; N to 1 Si"}}, "at_the_top": {"bonds_to_the_slab_Å": {"C5–Si(s)": [1.95], "H6–Si(s)": [1.68], "N7–Si(s)": [1.81]}, "own_bonds_Å": {"C1–C5": 1.51, "C5–N7": 1.37, "N7–C8": 1.47}, "bader_charge_e": -1.37, "bader_charges_e": {"C1": 0.02, "C5": -0.11, "N7": -1.4, "C8": 0.32}, "work_function_eV": {"clean": 4.92, "with_it": 4.08}, "largest_move_of_a_slab_atom_Å": 0.38, "wavenumbers_cm-1": "721i 76 127 161 179 218 275 293 317 369 544 660 878 920 979 1043 1084 1089 1179 1244 1345 1363 1403 1420 1424 1438 1451 2920 2926 2988 2990 3016 3020", "structure_Å": "C1 0.00 0.00 2.71; H2 -0.27 1.00 3.09; H3 -0.93 -0.53 2.48; H4 0.54 -0.54 3.50; C5 0.82 0.14 1.45; H6 0.98 -1.29 1.07; N7 2.07 0.68 1.53; C8 2.79 0.74 2.81; H9 3.76 1.24 2.64; H10 2.22 1.32 3.54; H11 2.98 -0.27 3.21; Si(s) -0.11 0.38 -0.25; Si(s) 1.59 -2.09 -0.27; Si(s) 2.97 0.84 -0.03"}}, "notes": ["No barrier was sought between the gas and its adsorbed state."], "run_times": ["a search for a fragment's poses with the learned potential PET-MAD (101 atoms): 901 s on 16 vCPUs (Intel Xeon).", "a search for a step's saddles with the learned potential PET-MAD (101 atoms): 508 s on 16 vCPUs (AMD EPYC).", "rev-vdW-DF2 search for a saddle and its ends in our DFT code, with the learned potential PET-MAD choosing the steps (101 atoms): 1,687 s on 16 vCPUs (Intel Xeon).", "rev-vdW-DF2 relaxation of a slab in our DFT code (90 atoms): 40 s on 16 vCPUs (AMD EPYC).", "rev-vdW-DF2 single point on a slab in our DFT code, with a search for lower electronic states, 3 runs (90 to 101 atoms): 27 to 315 s each on 16 vCPUs (AMD EPYC).", "r²SCAN+rVV10 single point on a slab in our DFT code, with a search for lower electronic states, 2 runs (90 to 101 atoms): 126 to 145 s each on 16 vCPUs (AMD EPYC).", "optB88-vdW single point on a slab in our DFT code, with a search for lower electronic states, 2 runs (90 to 101 atoms): 44 to 166 s each on 16 vCPUs (AMD EPYC, Intel Xeon).", "RPBE single point on a slab in our DFT code, with a search for lower electronic states, 2 runs (90 to 101 atoms): 29 to 50 s each on 16 vCPUs (AMD EPYC).", "searches for saddles and their ends with a learned potential, and not DFT (101 atoms): 13 s on one shared H100.", "rev-vdW-DF2 force constants of an adsorbate by finite differences in our DFT code, 2 runs (101 atoms): 741 to 774 s each on 16 vCPUs (Intel Xeon)."]}